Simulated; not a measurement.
{"material": "amorphous LaSmO₃ on GaN", "family": "amorphous insulators on GaN and silicon carbide", "design": {"channel": "GaN", "host": "Sm", "guest": "La", "share": 0.5, "nitrogen": 0}, "what": "one periodic stack of amorphous LaSmO₃ and GaN(0001), with two interfaces", "formula": "Ga120La19Sm19H18N120O66", "method": "Quenched from the melt with the learned potential PET-MAD, and partly relaxed in r²SCAN (our DFT code) with the channel's inner planes held. The barriers use this stack's line-up, HSE06 edges for the channel, and dielectric-dependent PBE0 edges for the vibrating glass. The channel is two mirrored halves, whose backs are capped with hydrogen and face each other across a gap.", "check_against_measurements": {"summary": "Barriers for holes were compared with 18 photoemission values from three groups, mostly of simple oxides on GaN. A change of insulator within one group's values was 0.63 eV off, against 1.03 eV for predicting no change, but among the metal oxides alone it was hardly better than predicting no change. Barriers for electrons failed the same check (1.6 eV off, no better than no change), and oxynitrides, the interface's own dipole and the other properties are unchecked.", "properties": {"barrier for holes": {"bar": "missed, with an error in a change of 0.63 eV, where 0.5 was allowed and predicting no change gives 1.03", "least_change_taken_as_resolved": "0.65 eV"}}, "failed": {"barrier for electrons": "an error in a change of 1.63 eV, against a bar of 0.50 and 1.60 for predicting no change"}}, "known_limit": "Against 12 measured cases on GaN and SiC, ten of this method's conduction edges were within about 0.8 eV, as often high as low. MgO's was about 3 eV too low, and that of an oxide of Al and Ti 1.5 eV too high. So a change in the barrier for electrons between insulators was no better than predicting none. Where our DFT code holds a lanthanide's 4f shell in the core, it uses pslibrary's PAW files with an added f projector. That projector was set by agreement with VASP, so a repeat in VASP isn't wholly independent.", "caveats": ["The learned potential treated Sm as Y. DFT has Sm with its 4f shell in the core, so the edges leave out any 4f levels.", "By our own rule, a cell is partly crystallised if its cations' strongest Bragg peak is over half a perfect crystal's. Glassy ones have 0.15 to 0.4 of it, and some lie between.", "The hybrid's gaps of these glasses can miss those of real films by about 2 eV either way. Silica's is 9.9 eV against a measured 8.9 (Afanas'ev and Stesmans, 2000), and MgO's barriers on GaN are 2.3 eV for holes and 0.1 for electrons, against a measured 1.2 and 2.8 (Supardan and colleagues, 2019)."], "against_photoemission": "This very pair wasn't compared. In the check's La₂O₃ on GaN, the barrier for holes is 0.97 eV below one group's measured value. This design may miss by another amount.", "quench_ps": 13.8, "partly_crystallised": false, "strongest_bragg_peak_of_the_cations": 0.348, "barriers_ev": {"electrons": 2.512, "holes": -0.385}, "r2scan_gap_at_one_k_point_ev": 1.476, "largest_force_left_ev_angstrom": 0.301, "structure_from_learned_potential": {"lattice_angstrom": [[9.567, 5.524, 0.0], [-9.567, 5.524, 0.0], [0.0, 0.0, 47.888]], "sites_fractional": [["Ga", 0.9972, 0.4929, 0.5789], ["Ga", 0.1674, 0.8259, 0.5877], ["Ga", 0.0026, 0.9962, 0.5882], ["Ga", 0.1742, 0.3367, 0.5886], ["Ga", 0.3435, 0.6621, 0.5878], ["Ga", 0.3335, 0.1627, 0.588], ["Ga", 0.5057, 0.4952, 0.5864], ["Ga", 0.6705, 0.8356, 0.5792], ["Ga", 0.5059, 0.0004, 0.587], ["Ga", 0.6654, 0.3264, 0.5776], ["Ga", 0.8354, 0.6664, 0.5863], ["Ga", 0.8352, 0.184, 0.588], ["N", 0.1697, 0.6601, 0.5735], ["N", 0.3342, 0.9941, 0.5739], ["N", 0.1674, 0.1662, 0.5741], ["N", 0.3403, 0.4971, 0.5726], ["N", 0.5013, 0.8323, 0.5725], ["N", 0.4983, 0.3258, 0.5712], ["N", 0.6709, 0.6681, 0.5722], ["N", 0.8368, 0.0089, 0.5751], ["N", 0.6663, 0.1614, 0.5703], ["N", 0.8321, 0.4972, 0.5711], ["N", 0.0034, 0.8304, 0.5728], ["N", 0.0073, 0.3318, 0.5717], ["Ga", 0.1691, 0.6682, 0.5315], ["Ga", 0.3334, 0.9998, 0.5327], ["Ga", 0.1671, 0.167, 0.5329], ["Ga", 0.3334, 0.499, 0.5322], ["Ga", 0.4984, 0.8331, 0.5312], ["Ga", 0.497, 0.3318, 0.5306], ["Ga", 0.6667, 0.6652, 0.531], ["Ga", 0.8364, 0.0033, 0.532], ["Ga", 0.6664, 0.1637, 0.5301], ["Ga", 0.8334, 0.5013, 0.5297], ["Ga", 0.0014, 0.8339, 0.5322], ["Ga", 0.0016, 0.3312, 0.5309], ["N", 0.0, 0.5, 0.5183], ["N", 0.1667, 0.8333, 0.5183], ["N", 0.0, 0.0, 0.5183], ["N", 0.1667, 0.3333, 0.5183], ["N", 0.3333, 0.6667, 0.5183], ["N", 0.3333, 0.1667, 0.5183], ["N", 0.5, 0.5, 0.5183], ["N", 0.6667, 0.8333, 0.5183], ["N", 0.5, 0.0, 0.5183], ["N", 0.6667, 0.3333, 0.5183], ["N", 0.8333, 0.6667, 0.5183], ["N", 0.8333, 0.1667, 0.5183], ["Ga", 0.0, 0.5, 0.4774], ["Ga", 0.1667, 0.8333, 0.4774], ["Ga", 0.0, 0.0, 0.4774], ["Ga", 0.1667, 0.3333, 0.4774], ["Ga", 0.3333, 0.6667, 0.4774], ["Ga", 0.3333, 0.1667, 0.4774], ["Ga", 0.5, 0.5, 0.4774], ["Ga", 0.6667, 0.8333, 0.4774], ["Ga", 0.5, 0.0, 0.4774], ["Ga", 0.6667, 0.3333, 0.4774], ["Ga", 0.8333, 0.6667, 0.4774], ["Ga", 0.8333, 0.1667, 0.4774], ["N", 0.1667, 0.6667, 0.4641], ["N", 0.3333, 1.0, 0.4641], ["N", 0.1667, 0.1667, 0.4641], ["N", 0.3333, 0.5, 0.4641], ["N", 0.5, 0.8333, 0.4641], ["N", 0.5, 0.3333, 0.4641], ["N", 0.6667, 0.6667, 0.4641], ["N", 0.8333, 1.0, 0.4641], ["N", 0.6667, 0.1667, 0.4641], ["N", 0.8333, 0.5, 0.4641], ["N", 0.0, 0.8333, 0.4641], ["N", 1.0, 0.3333, 0.4641], ["Ga", 0.1667, 0.6667, 0.4232], ["Ga", 0.3333, 1.0, 0.4232], ["Ga", 0.1667, 0.1667, 0.4232], ["Ga", 0.3333, 0.5, 0.4232], ["Ga", 0.5, 0.8333, 0.4232], ["Ga", 0.5, 0.3333, 0.4232], ["Ga", 0.6667, 0.6667, 0.4232], ["Ga", 0.8333, 1.0, 0.4232], ["Ga", 0.6667, 0.1667, 0.4232], ["Ga", 0.8333, 0.5, 0.4232], ["Ga", 0.0, 0.8333, 0.4232], ["Ga", 1.0, 0.3333, 0.4232], ["N", 0.0, 0.5, 0.4098], ["N", 0.1667, 0.8333, 0.4098], ["N", 0.0, 0.0, 0.4098], ["N", 0.1667, 0.3333, 0.4098], ["N", 0.3333, 0.6667, 0.4098], ["N", 0.3333, 0.1667, 0.4098], ["N", 0.5, 0.5, 0.4098], ["N", 0.6667, 0.8333, 0.4098], ["N", 0.5, 0.0, 0.4098], ["N", 0.6667, 0.3333, 0.4098], ["N", 0.8333, 0.6667, 0.4098], ["N", 0.8333, 0.1667, 0.4098], ["Ga", 0.0, 0.5, 0.369], ["Ga", 0.1667, 0.8333, 0.369], ["Ga", 0.0, 0.0, 0.369], ["Ga", 0.1667, 0.3333, 0.369], ["Ga", 0.3333, 0.6667, 0.369], ["Ga", 0.3333, 0.1667, 0.369], ["Ga", 0.5, 0.5, 0.369], ["Ga", 0.6667, 0.8333, 0.369], ["Ga", 0.5, 0.0, 0.369], ["Ga", 0.6667, 0.3333, 0.369], ["Ga", 0.8333, 0.6667, 0.369], ["Ga", 0.8333, 0.1667, 0.369], ["N", 0.1667, 0.6667, 0.3556], ["N", 0.3333, 1.0, 0.3556], ["N", 0.1667, 0.1667, 0.3556], ["N", 0.3333, 0.5, 0.3556], ["N", 0.5, 0.8333, 0.3556], ["N", 0.5, 0.3333, 0.3556], ["N", 0.6667, 0.6667, 0.3556], ["N", 0.8333, 1.0, 0.3556], ["N", 0.6667, 0.1667, 0.3556], ["N", 0.8333, 0.5, 0.3556], ["N", 0.0, 0.8333, 0.3556], ["N", 1.0, 0.3333, 0.3556], ["H", 0.3333, 1.0, 0.3343], ["H", 0.1667, 0.1667, 0.3343], ["H", 0.3333, 0.5, 0.3343], ["H", 0.5, 0.8333, 0.3343], ["H", 0.6667, 0.6667, 0.3343], ["H", 0.6667, 0.1667, 0.3343], ["H", 0.8333, 0.5, 0.3343], ["H", 0.0, 0.8333, 0.3343], ["H", 1.0, 0.3333, 0.3343], ["Ga", 0.0044, 0.5068, 0.9974], ["Ga", 0.1669, 0.8316, 0.9994], ["Ga", 0.0, 0.0027, 0.9994], ["Ga", 0.167, 0.3382, 0.0073], ["Ga", 0.334, 0.6706, 0.9985], ["Ga", 0.3384, 0.172, 0.0075], ["Ga", 0.5012, 0.5085, 0.9997], ["Ga", 0.6725, 0.8395, 0.9985], ["Ga", 0.5039, 0.001, 0.007], ["Ga", 0.6742, 0.3354, 0.999], ["Ga", 0.8307, 0.6677, 0.9983], ["Ga", 0.8366, 0.1692, 0.9979], ["N", 0.1693, 0.6686, 0.0136], ["N", 0.3355, 0.0025, 0.0134], ["N", 0.1699, 0.1705, 0.0136], ["N", 0.334, 0.5044, 0.0139], ["N", 0.5019, 0.8337, 0.0136], ["N", 0.5057, 0.3393, 0.0128], ["N", 0.6676, 0.6717, 0.0135], ["N", 0.8369, 0.0058, 0.0134], ["N", 0.6702, 0.1686, 0.0135], ["N", 0.8367, 0.5032, 0.0127], ["N", 0.0011, 0.8357, 0.0126], ["N", 0.9996, 0.3369, 0.0132], ["Ga", 0.1666, 0.666, 0.0539], ["Ga", 0.3319, 0.9978, 0.0558], ["Ga", 0.1647, 0.1653, 0.0559], ["Ga", 0.3353, 0.5026, 0.0551], ["Ga", 0.5006, 0.8311, 0.0548], ["Ga", 0.5037, 0.3369, 0.0548], ["Ga", 0.6683, 0.6684, 0.0539], ["Ga", 0.8332, 0.0005, 0.0538], ["Ga", 0.6693, 0.1688, 0.0549], ["Ga", 0.835, 0.5018, 0.0535], ["Ga", 0.9992, 0.8326, 0.0535], ["Ga", 0.9976, 0.3342, 0.0546], ["N", 0.0, 0.5, 0.0676], ["N", 0.1667, 0.8333, 0.0676], ["N", 0.0, 0.0, 0.0676], ["N", 0.1667, 0.3333, 0.0676], ["N", 0.3333, 0.6667, 0.0676], ["N", 0.3333, 0.1667, 0.0676], ["N", 0.5, 0.5, 0.0676], ["N", 0.6667, 0.8333, 0.0676], ["N", 0.5, 0.0, 0.0676], ["N", 0.6667, 0.3333, 0.0676], ["N", 0.8333, 0.6667, 0.0676], ["N", 0.8333, 0.1667, 0.0676], ["Ga", 0.0, 0.5, 0.1085], ["Ga", 0.1667, 0.8333, 0.1085], ["Ga", 0.0, 0.0, 0.1085], ["Ga", 0.1667, 0.3333, 0.1085], ["Ga", 0.3333, 0.6667, 0.1085], ["Ga", 0.3333, 0.1667, 0.1085], ["Ga", 0.5, 0.5, 0.1085], ["Ga", 0.6667, 0.8333, 0.1085], ["Ga", 0.5, 0.0, 0.1085], ["Ga", 0.6667, 0.3333, 0.1085], ["Ga", 0.8333, 0.6667, 0.1085], ["Ga", 0.8333, 0.1667, 0.1085], ["N", 0.1667, 0.6667, 0.1218], ["N", 0.3333, 1.0, 0.1218], ["N", 0.1667, 0.1667, 0.1218], ["N", 0.3333, 0.5, 0.1218], ["N", 0.5, 0.8333, 0.1218], ["N", 0.5, 0.3333, 0.1218], ["N", 0.6667, 0.6667, 0.1218], ["N", 0.8333, 1.0, 0.1218], ["N", 0.6667, 0.1667, 0.1218], ["N", 0.8333, 0.5, 0.1218], ["N", 0.0, 0.8333, 0.1218], ["N", 1.0, 0.3333, 0.1218], ["Ga", 0.1667, 0.6667, 0.1627], ["Ga", 0.3333, 1.0, 0.1627], ["Ga", 0.1667, 0.1667, 0.1627], ["Ga", 0.3333, 0.5, 0.1627], ["Ga", 0.5, 0.8333, 0.1627], ["Ga", 0.5, 0.3333, 0.1627], ["Ga", 0.6667, 0.6667, 0.1627], ["Ga", 0.8333, 1.0, 0.1627], ["Ga", 0.6667, 0.1667, 0.1627], ["Ga", 0.8333, 0.5, 0.1627], ["Ga", 0.0, 0.8333, 0.1627], ["Ga", 1.0, 0.3333, 0.1627], ["N", 0.0, 0.5, 0.1761], ["N", 0.1667, 0.8333, 0.1761], ["N", 0.0, 0.0, 0.1761], ["N", 0.1667, 0.3333, 0.1761], ["N", 0.3333, 0.6667, 0.1761], ["N", 0.3333, 0.1667, 0.1761], ["N", 0.5, 0.5, 0.1761], ["N", 0.6667, 0.8333, 0.1761], ["N", 0.5, 0.0, 0.1761], ["N", 0.6667, 0.3333, 0.1761], ["N", 0.8333, 0.6667, 0.1761], ["N", 0.8333, 0.1667, 0.1761], ["Ga", 0.0, 0.5, 0.2169], ["Ga", 0.1667, 0.8333, 0.2169], ["Ga", 0.0, 0.0, 0.2169], ["Ga", 0.1667, 0.3333, 0.2169], ["Ga", 0.3333, 0.6667, 0.2169], ["Ga", 0.3333, 0.1667, 0.2169], ["Ga", 0.5, 0.5, 0.2169], ["Ga", 0.6667, 0.8333, 0.2169], ["Ga", 0.5, 0.0, 0.2169], ["Ga", 0.6667, 0.3333, 0.2169], ["Ga", 0.8333, 0.6667, 0.2169], ["Ga", 0.8333, 0.1667, 0.2169], ["N", 0.1667, 0.6667, 0.2303], ["N", 0.3333, 1.0, 0.2303], ["N", 0.1667, 0.1667, 0.2303], ["N", 0.3333, 0.5, 0.2303], ["N", 0.5, 0.8333, 0.2303], ["N", 0.5, 0.3333, 0.2303], ["N", 0.6667, 0.6667, 0.2303], ["N", 0.8333, 1.0, 0.2303], ["N", 0.6667, 0.1667, 0.2303], ["N", 0.8333, 0.5, 0.2303], ["N", 0.0, 0.8333, 0.2303], ["N", 1.0, 0.3333, 0.2303], ["H", 0.3333, 1.0, 0.2516], ["H", 0.1667, 0.1667, 0.2516], ["H", 0.3333, 0.5, 0.2516], ["H", 0.5, 0.8333, 0.2516], ["H", 0.6667, 0.6667, 0.2516], ["H", 0.6667, 0.1667, 0.2516], ["H", 0.8333, 0.5, 0.2516], ["H", 0.0, 0.8333, 0.2516], ["H", 1.0, 0.3333, 0.2516], ["O", 0.5921, 0.4525, 0.6767], ["La", 0.7442, 0.1004, 0.6598], ["O", 0.4067, 0.1012, 0.748], ["O", 0.7962, 0.5114, 0.7275], ["Sm", 0.4326, 0.4995, 0.6561], ["O", 0.7747, 0.7824, 0.747], ["O", 0.859, 0.7372, 0.8547], ["O", 0.2685, 0.4131, 0.8676], ["O", 0.8778, 0.7784, 0.6912], ["O", 0.0468, 0.505, 0.8968], ["O", 0.7766, 0.2855, 0.6842], ["O", 0.6889, 0.1981, 0.7841], ["O", 0.1747, 0.357, 0.627], ["Sm", 0.9484, 0.6283, 0.8809], ["La", 0.9779, 0.486, 0.7092], ["Sm", 0.8939, 0.962, 0.7791], ["O", 0.0149, 0.0224, 0.9618], ["O", 0.7021, 0.8722, 0.8028], ["La", 0.2659, 0.6256, 0.8574], ["O", 0.3601, 0.6544, 0.6253], ["O", 0.095, 0.0264, 0.7401], ["La", 0.5702, 0.3306, 0.7846], ["O", 0.8419, 0.6371, 0.6229], ["O", 0.8297, 0.2797, 0.6195], ["La", 0.5557, 0.6702, 0.777], ["O", 0.0116, 0.8443, 0.7903], ["Sm", 0.1888, 0.6774, 0.9314], ["O", 0.679, 0.8653, 0.961], ["O", 0.8245, 0.449, 0.8479], ["O", 0.3737, 0.7424, 0.9023], ["O", 0.0647, 0.3729, 0.8247], ["La", 0.6175, 0.0742, 0.738], ["O", 0.3512, 0.3132, 0.7739], ["Sm", 0.8543, 0.0337, 0.9328], ["La", 0.9533, 0.319, 0.7822], ["O", 0.4701, 0.5768, 0.7324], ["O", 0.9793, 0.5767, 0.6648], ["Sm", 0.3488, 0.9814, 0.6464], ["O", 0.176, 0.7965, 0.626], ["La", 0.8906, 0.9806, 0.7115], ["O", 0.4286, 0.0876, 0.8759], ["O", 0.9843, 0.2076, 0.902], ["O", 0.4748, 0.3066, 0.8271], ["La", 0.2157, 0.2353, 0.897], ["Sm", 0.9001, 0.6361, 0.8186], ["O", 0.4903, 0.5152, 0.9623], ["Sm", 0.4474, 0.7546, 0.7043], ["La", 0.2526, 0.3163, 0.8232], ["O", 0.1046, 0.7865, 0.907], ["La", 0.2662, 0.3607, 0.7295], ["O", 0.0968, 0.4132, 0.7436], ["O", 0.3289, 0.1521, 0.6258], ["O", 0.5606, 0.6886, 0.679], ["O", 0.9952, 0.9705, 0.6256], ["Sm", 0.9124, 0.6855, 0.755], ["O", 0.4675, 0.8393, 0.7528], ["O", 0.0206, 0.5123, 0.9596], ["La", 0.2402, 0.9514, 0.7151], ["O", 0.4237, 0.8666, 0.8485], ["Sm", 0.2237, 0.068, 0.7779], ["O", 0.1152, 0.7148, 0.8439], ["O", 0.7191, 0.5716, 0.7886], ["Sm", 0.6284, 0.4626, 0.9395], ["Sm", 0.2587, 0.9523, 0.8486], ["O", 0.2412, 0.5759, 0.6854], ["O", 0.6873, 0.8968, 0.9016], ["O", 0.9882, 0.5618, 0.7841], ["O", 0.1735, 0.9834, 0.6713], ["O", 0.4683, 0.3707, 0.9065], ["La", 0.8734, 0.9379, 0.8649], ["O", 0.1791, 0.8366, 0.9619], ["O", 0.7276, 0.0666, 0.8492], ["O", 0.6778, 0.326, 0.9613], ["O", 0.8471, 0.1902, 0.9604], ["O", 0.5419, 0.4735, 0.6217], ["Sm", 0.6729, 0.6143, 0.7072], ["O", 0.7145, 0.2129, 0.8968], ["La", 0.521, 0.7018, 0.9302], ["Sm", 0.0052, 0.8389, 0.9401], ["O", 0.1185, 0.7304, 0.7359], ["O", 0.9633, 0.9467, 0.9067], ["O", 0.8153, 0.6663, 0.96], ["O", 0.0765, 0.1436, 0.7959], ["O", 0.6699, 0.9655, 0.7026], ["Sm", 0.16, 0.5624, 0.6456], ["O", 0.7794, 0.4915, 0.9086], ["O", 0.2838, 0.3176, 0.6834], ["O", 0.9531, 0.1208, 0.6731], ["O", 0.3191, 0.9639, 0.804], ["Sm", 0.1496, 0.1629, 0.6519], ["O", 0.4045, 0.9295, 0.6874], ["O", 0.8428, 0.097, 0.7524], ["O", 0.541, 0.0227, 0.6245], ["La", 0.7305, 0.4242, 0.6487], ["Sm", 0.8594, 0.3532, 0.9308], ["La", 0.5754, 0.9818, 0.8123], ["O", 0.1606, 0.103, 0.8562], ["La", 0.2346, 0.7269, 0.7806], ["O", 0.3549, 0.6357, 0.8044], ["Sm", 0.986, 0.792, 0.6524], ["La", 0.9141, 0.297, 0.8638], ["O", 0.3495, 0.6834, 0.9609], ["Sm", 0.5599, 0.9877, 0.8842], ["La", 0.5897, 0.3243, 0.8717]]}, "structure_after_r2scan": {"lattice_angstrom": [[9.567, 5.524, 0.0], [-9.567, 5.524, 0.0], [0.0, 0.0, 47.888]], "sites_fractional": [["Ga", 0.9792, 0.4785, 0.583], ["Ga", 0.157, 0.8169, 0.5871], ["Ga", 0.9986, 0.9943, 0.588], ["Ga", 0.17, 0.3358, 0.5877], ["Ga", 0.3347, 0.6598, 0.5877], ["Ga", 0.3322, 0.1632, 0.5879], ["Ga", 0.5016, 0.4938, 0.5864], ["Ga", 0.6659, 0.8335, 0.5796], ["Ga", 0.5049, 0.0001, 0.5862], ["Ga", 0.6747, 0.3311, 0.5799], ["Ga", 0.8308, 0.665, 0.5863], ["Ga", 0.8358, 0.1849, 0.5851], ["N", 0.159, 0.651, 0.5737], ["N", 0.3294, 0.99, 0.5744], ["N", 0.1653, 0.1647, 0.5739], ["N", 0.3372, 0.4968, 0.5725], ["N", 0.4971, 0.8303, 0.5724], ["N", 0.5017, 0.3254, 0.5722], ["N", 0.6661, 0.667, 0.5721], ["N", 0.8328, 0.0071, 0.5746], ["N", 0.6648, 0.1612, 0.5699], ["N", 0.8308, 0.5035, 0.5694], ["N", 0.9987, 0.8295, 0.5725], ["N", 0.0072, 0.33, 0.5701], ["Ga", 0.1658, 0.6647, 0.5325], ["Ga", 0.3321, 0.9988, 0.5331], ["Ga", 0.1666, 0.1672, 0.5331], ["Ga", 0.3333, 0.4994, 0.5323], ["Ga", 0.4976, 0.8327, 0.5314], ["Ga", 0.4986, 0.3317, 0.5316], ["Ga", 0.6666, 0.6649, 0.5312], ["Ga", 0.8356, 0.0031, 0.532], ["Ga", 0.6661, 0.165, 0.5301], ["Ga", 0.834, 0.5017, 0.5298], ["Ga", 0.0006, 0.8332, 0.5322], ["Ga", 0.0023, 0.3332, 0.5306], ["N", 0.0, 0.5, 0.5183], ["N", 0.1667, 0.8333, 0.5183], ["N", 0.0, 0.0, 0.5183], ["N", 0.1667, 0.3333, 0.5183], ["N", 0.3333, 0.6667, 0.5183], ["N", 0.3333, 0.1667, 0.5183], ["N", 0.5, 0.5, 0.5183], ["N", 0.6667, 0.8333, 0.5183], ["N", 0.5, 0.0, 0.5183], ["N", 0.6667, 0.3333, 0.5183], ["N", 0.8333, 0.6667, 0.5183], ["N", 0.8333, 0.1667, 0.5183], ["Ga", 0.0, 0.5, 0.4774], ["Ga", 0.1667, 0.8333, 0.4774], ["Ga", 0.0, 0.0, 0.4774], ["Ga", 0.1667, 0.3333, 0.4774], ["Ga", 0.3333, 0.6667, 0.4774], ["Ga", 0.3333, 0.1667, 0.4774], ["Ga", 0.5, 0.5, 0.4774], ["Ga", 0.6667, 0.8333, 0.4774], ["Ga", 0.5, 0.0, 0.4774], ["Ga", 0.6667, 0.3333, 0.4774], ["Ga", 0.8333, 0.6667, 0.4774], ["Ga", 0.8333, 0.1667, 0.4774], ["N", 0.1667, 0.6667, 0.4641], ["N", 0.3333, 1.0, 0.4641], ["N", 0.1667, 0.1667, 0.4641], ["N", 0.3333, 0.5, 0.4641], ["N", 0.5, 0.8333, 0.4641], ["N", 0.5, 0.3333, 0.4641], ["N", 0.6667, 0.6667, 0.4641], ["N", 0.8333, 1.0, 0.4641], ["N", 0.6667, 0.1667, 0.4641], ["N", 0.8333, 0.5, 0.4641], ["N", 0.0, 0.8333, 0.4641], ["N", 1.0, 0.3333, 0.4641], ["Ga", 0.1667, 0.6667, 0.4232], ["Ga", 0.3333, 1.0, 0.4232], ["Ga", 0.1667, 0.1667, 0.4232], ["Ga", 0.3333, 0.5, 0.4232], ["Ga", 0.5, 0.8333, 0.4232], ["Ga", 0.5, 0.3333, 0.4232], ["Ga", 0.6667, 0.6667, 0.4232], ["Ga", 0.8333, 1.0, 0.4232], ["Ga", 0.6667, 0.1667, 0.4232], ["Ga", 0.8333, 0.5, 0.4232], ["Ga", 0.0, 0.8333, 0.4232], ["Ga", 1.0, 0.3333, 0.4232], ["N", 0.0, 0.5, 0.4098], ["N", 0.1667, 0.8333, 0.4098], ["N", 0.0, 0.0, 0.4098], ["N", 0.1667, 0.3333, 0.4098], ["N", 0.3333, 0.6667, 0.4098], ["N", 0.3333, 0.1667, 0.4098], ["N", 0.5, 0.5, 0.4098], ["N", 0.6667, 0.8333, 0.4098], ["N", 0.5, 0.0, 0.4098], ["N", 0.6667, 0.3333, 0.4098], ["N", 0.8333, 0.6667, 0.4098], ["N", 0.8333, 0.1667, 0.4098], ["Ga", 0.0, 0.5, 0.369], ["Ga", 0.1667, 0.8333, 0.369], ["Ga", 0.0, 0.0, 0.369], ["Ga", 0.1667, 0.3333, 0.369], ["Ga", 0.3333, 0.6667, 0.369], ["Ga", 0.3333, 0.1667, 0.369], ["Ga", 0.5, 0.5, 0.369], ["Ga", 0.6667, 0.8333, 0.369], ["Ga", 0.5, 0.0, 0.369], ["Ga", 0.6667, 0.3333, 0.369], ["Ga", 0.8333, 0.6667, 0.369], ["Ga", 0.8333, 0.1667, 0.369], ["N", 0.1667, 0.6667, 0.3556], ["N", 0.3333, 1.0, 0.3556], ["N", 0.1667, 0.1667, 0.3556], ["N", 0.3333, 0.5, 0.3556], ["N", 0.5, 0.8333, 0.3556], ["N", 0.5, 0.3333, 0.3556], ["N", 0.6667, 0.6667, 0.3556], ["N", 0.8333, 1.0, 0.3556], ["N", 0.6667, 0.1667, 0.3556], ["N", 0.8333, 0.5, 0.3556], ["N", 0.0, 0.8333, 0.3556], ["N", 1.0, 0.3333, 0.3556], ["H", 0.3333, 1.0, 0.3343], ["H", 0.1667, 0.1667, 0.3343], ["H", 0.3333, 0.5, 0.3343], ["H", 0.5, 0.8333, 0.3343], ["H", 0.6667, 0.6667, 0.3343], ["H", 0.6667, 0.1667, 0.3343], ["H", 0.8333, 0.5, 0.3343], ["H", 0.0, 0.8333, 0.3343], ["H", 1.0, 0.3333, 0.3343], ["Ga", 0.0035, 0.507, 0.9978], ["Ga", 0.1633, 0.8308, 0.9982], ["Ga", 0.9977, 0.9982, 0.9992], ["Ga", 0.1665, 0.3382, 0.0065], ["Ga", 0.3326, 0.6704, 0.9981], ["Ga", 0.3373, 0.1718, 0.0063], ["Ga", 0.4999, 0.5078, 0.9995], ["Ga", 0.6689, 0.8376, 0.9989], ["Ga", 0.5031, 0.0009, 0.0062], ["Ga", 0.6727, 0.334, 0.9988], ["Ga", 0.8268, 0.667, 0.9994], ["Ga", 0.8365, 0.1698, 0.9991], ["N", 0.169, 0.6706, 0.0135], ["N", 0.3339, 0.002, 0.013], ["N", 0.1682, 0.1693, 0.0134], ["N", 0.3326, 0.5042, 0.014], ["N", 0.4995, 0.8338, 0.014], ["N", 0.5044, 0.3384, 0.013], ["N", 0.6634, 0.6708, 0.0143], ["N", 0.8358, 0.0041, 0.0137], ["N", 0.6688, 0.1677, 0.014], ["N", 0.8347, 0.5021, 0.013], ["N", 0.9996, 0.8335, 0.0133], ["N", 0.0007, 0.3385, 0.0139], ["Ga", 0.1667, 0.6665, 0.0534], ["Ga", 0.3317, 0.9977, 0.0551], ["Ga", 0.1646, 0.1654, 0.0553], ["Ga", 0.3351, 0.5027, 0.0546], ["Ga", 0.5002, 0.8313, 0.0545], ["Ga", 0.5033, 0.3366, 0.0543], ["Ga", 0.6673, 0.6681, 0.054], ["Ga", 0.833, 0.0001, 0.0537], ["Ga", 0.6686, 0.1684, 0.0547], ["Ga", 0.8345, 0.5014, 0.0533], ["Ga", 0.9992, 0.8323, 0.0535], ["Ga", 0.9982, 0.3346, 0.0545], ["N", 0.0, 0.5, 0.0676], ["N", 0.1667, 0.8333, 0.0676], ["N", 0.0, 0.0, 0.0676], ["N", 0.1667, 0.3333, 0.0676], ["N", 0.3333, 0.6667, 0.0676], ["N", 0.3333, 0.1667, 0.0676], ["N", 0.5, 0.5, 0.0676], ["N", 0.6667, 0.8333, 0.0676], ["N", 0.5, 0.0, 0.0676], ["N", 0.6667, 0.3333, 0.0676], ["N", 0.8333, 0.6667, 0.0676], ["N", 0.8333, 0.1667, 0.0676], ["Ga", 0.0, 0.5, 0.1085], ["Ga", 0.1667, 0.8333, 0.1085], ["Ga", 0.0, 0.0, 0.1085], ["Ga", 0.1667, 0.3333, 0.1085], ["Ga", 0.3333, 0.6667, 0.1085], ["Ga", 0.3333, 0.1667, 0.1085], ["Ga", 0.5, 0.5, 0.1085], ["Ga", 0.6667, 0.8333, 0.1085], ["Ga", 0.5, 0.0, 0.1085], ["Ga", 0.6667, 0.3333, 0.1085], ["Ga", 0.8333, 0.6667, 0.1085], ["Ga", 0.8333, 0.1667, 0.1085], ["N", 0.1667, 0.6667, 0.1218], ["N", 0.3333, 1.0, 0.1218], ["N", 0.1667, 0.1667, 0.1218], ["N", 0.3333, 0.5, 0.1218], ["N", 0.5, 0.8333, 0.1218], ["N", 0.5, 0.3333, 0.1218], ["N", 0.6667, 0.6667, 0.1218], ["N", 0.8333, 1.0, 0.1218], ["N", 0.6667, 0.1667, 0.1218], ["N", 0.8333, 0.5, 0.1218], ["N", 0.0, 0.8333, 0.1218], ["N", 1.0, 0.3333, 0.1218], ["Ga", 0.1667, 0.6667, 0.1627], ["Ga", 0.3333, 1.0, 0.1627], ["Ga", 0.1667, 0.1667, 0.1627], ["Ga", 0.3333, 0.5, 0.1627], ["Ga", 0.5, 0.8333, 0.1627], ["Ga", 0.5, 0.3333, 0.1627], ["Ga", 0.6667, 0.6667, 0.1627], ["Ga", 0.8333, 1.0, 0.1627], ["Ga", 0.6667, 0.1667, 0.1627], ["Ga", 0.8333, 0.5, 0.1627], ["Ga", 0.0, 0.8333, 0.1627], ["Ga", 1.0, 0.3333, 0.1627], ["N", 0.0, 0.5, 0.1761], ["N", 0.1667, 0.8333, 0.1761], ["N", 0.0, 0.0, 0.1761], ["N", 0.1667, 0.3333, 0.1761], ["N", 0.3333, 0.6667, 0.1761], ["N", 0.3333, 0.1667, 0.1761], ["N", 0.5, 0.5, 0.1761], ["N", 0.6667, 0.8333, 0.1761], ["N", 0.5, 0.0, 0.1761], ["N", 0.6667, 0.3333, 0.1761], ["N", 0.8333, 0.6667, 0.1761], ["N", 0.8333, 0.1667, 0.1761], ["Ga", 0.0, 0.5, 0.2169], ["Ga", 0.1667, 0.8333, 0.2169], ["Ga", 0.0, 0.0, 0.2169], ["Ga", 0.1667, 0.3333, 0.2169], ["Ga", 0.3333, 0.6667, 0.2169], ["Ga", 0.3333, 0.1667, 0.2169], ["Ga", 0.5, 0.5, 0.2169], ["Ga", 0.6667, 0.8333, 0.2169], ["Ga", 0.5, 0.0, 0.2169], ["Ga", 0.6667, 0.3333, 0.2169], ["Ga", 0.8333, 0.6667, 0.2169], ["Ga", 0.8333, 0.1667, 0.2169], ["N", 0.1667, 0.6667, 0.2303], ["N", 0.3333, 1.0, 0.2303], ["N", 0.1667, 0.1667, 0.2303], ["N", 0.3333, 0.5, 0.2303], ["N", 0.5, 0.8333, 0.2303], ["N", 0.5, 0.3333, 0.2303], ["N", 0.6667, 0.6667, 0.2303], ["N", 0.8333, 1.0, 0.2303], ["N", 0.6667, 0.1667, 0.2303], ["N", 0.8333, 0.5, 0.2303], ["N", 0.0, 0.8333, 0.2303], ["N", 1.0, 0.3333, 0.2303], ["H", 0.3333, 1.0, 0.2516], ["H", 0.1667, 0.1667, 0.2516], ["H", 0.3333, 0.5, 0.2516], ["H", 0.5, 0.8333, 0.2516], ["H", 0.6667, 0.6667, 0.2516], ["H", 0.6667, 0.1667, 0.2516], ["H", 0.8333, 0.5, 0.2516], ["H", 0.0, 0.8333, 0.2516], ["H", 1.0, 0.3333, 0.2516], ["O", 0.5826, 0.4739, 0.6773], ["La", 0.6868, 0.0462, 0.6655], ["O", 0.4211, 0.1382, 0.7497], ["O", 0.7828, 0.5098, 0.7271], ["Sm", 0.4079, 0.5125, 0.6572], ["O", 0.7717, 0.7962, 0.749], ["O", 0.8845, 0.7773, 0.8481], ["O", 0.2505, 0.4131, 0.8675], ["O", 0.8854, 0.794, 0.6989], ["O", 0.0457, 0.5154, 0.8947], ["O", 0.7326, 0.2611, 0.6798], ["O", 0.6774, 0.2075, 0.7872], ["O", 0.1555, 0.3553, 0.6257], ["Sm", 0.9448, 0.6415, 0.8765], ["La", 0.9157, 0.4325, 0.7065], ["Sm", 0.8577, 0.9339, 0.7875], ["O", 0.0101, 0.0085, 0.9621], ["O", 0.6597, 0.8519, 0.8104], ["La", 0.2589, 0.6286, 0.8573], ["O", 0.346, 0.6618, 0.6253], ["O", 0.1239, 0.0795, 0.7364], ["La", 0.5515, 0.3348, 0.7835], ["O", 0.8171, 0.6297, 0.6228], ["O", 0.8467, 0.3415, 0.6104], ["La", 0.5142, 0.6551, 0.7806], ["O", 0.0111, 0.8444, 0.7863], ["Sm", 0.1895, 0.6848, 0.9294], ["O", 0.6642, 0.8655, 0.9621], ["O", 0.7982, 0.4525, 0.8471], ["O", 0.3791, 0.7439, 0.9031], ["O", 0.0327, 0.3599, 0.8245], ["La", 0.5983, 0.0633, 0.7452], ["O", 0.3396, 0.3429, 0.7751], ["Sm", 0.8502, 0.0319, 0.9345], ["La", 0.9321, 0.313, 0.7815], ["O", 0.4455, 0.5837, 0.7332], ["O", 0.9454, 0.5638, 0.6662], ["Sm", 0.3341, 0.9702, 0.6436], ["O", 0.1476, 0.7794, 0.6254], ["La", 0.8903, 0.0048, 0.7185], ["O", 0.4055, 0.0967, 0.8789], ["O", 0.9616, 0.221, 0.9047], ["O", 0.4354, 0.2784, 0.8255], ["La", 0.2007, 0.2392, 0.8966], ["Sm", 0.879, 0.6294, 0.8131], ["O", 0.4778, 0.5023, 0.9626], ["Sm", 0.4112, 0.7503, 0.7083], ["La", 0.2294, 0.3204, 0.8224], ["O", 0.1274, 0.8118, 0.9], ["La", 0.2424, 0.351, 0.7302], ["O", 0.0414, 0.3623, 0.7371], ["O", 0.3224, 0.153, 0.6255], ["O", 0.5465, 0.714, 0.6798], ["O", 0.9751, 0.9622, 0.6249], ["Sm", 0.9375, 0.7183, 0.7451], ["O", 0.4515, 0.8378, 0.7605], ["O", 0.0233, 0.5207, 0.9606], ["La", 0.2683, 0.0074, 0.7131], ["O", 0.407, 0.8758, 0.8516], ["Sm", 0.2123, 0.0718, 0.7795], ["O", 0.1069, 0.7029, 0.8375], ["O", 0.6783, 0.5741, 0.7908], ["Sm", 0.6237, 0.4546, 0.9381], ["Sm", 0.2297, 0.9505, 0.8523], ["O", 0.2279, 0.5713, 0.6826], ["O", 0.6826, 0.8959, 0.9023], ["O", 0.9763, 0.5641, 0.7775], ["O", 0.1648, 0.9805, 0.6695], ["O", 0.4635, 0.393, 0.9041], ["La", 0.8615, 0.9524, 0.8648], ["O", 0.1724, 0.8408, 0.9609], ["O", 0.7123, 0.0736, 0.8526], ["O", 0.6679, 0.3117, 0.9616], ["O", 0.857, 0.1999, 0.9625], ["O", 0.5166, 0.4709, 0.6226], ["Sm", 0.6547, 0.6312, 0.7102], ["O", 0.6936, 0.243, 0.8972], ["La", 0.518, 0.6958, 0.93], ["Sm", 0.9866, 0.8183, 0.9362], ["O", 0.1684, 0.7994, 0.737], ["O", 0.9671, 0.9592, 0.9059], ["O", 0.7957, 0.6669, 0.9626], ["O", 0.0569, 0.1355, 0.7965], ["O", 0.6567, 0.9626, 0.7095], ["Sm", 0.1266, 0.5535, 0.6436], ["O", 0.8213, 0.5572, 0.9146], ["O", 0.2712, 0.3123, 0.684], ["O", 0.9183, 0.1028, 0.6742], ["O", 0.3093, 0.9655, 0.8058], ["Sm", 0.126, 0.1591, 0.6523], ["O", 0.4159, 0.9481, 0.6853], ["O", 0.8138, 0.0803, 0.7603], ["O", 0.5468, 0.0315, 0.6233], ["La", 0.6891, 0.4137, 0.6483], ["Sm", 0.8701, 0.3578, 0.9297], ["La", 0.5544, 0.9855, 0.8154], ["O", 0.1341, 0.1099, 0.857], ["La", 0.2153, 0.7387, 0.7855], ["O", 0.3216, 0.6132, 0.8085], ["Sm", 0.9622, 0.7836, 0.6552], ["La", 0.894, 0.3045, 0.8628], ["O", 0.3471, 0.6827, 0.961], ["Sm", 0.5441, 0.9959, 0.888], ["La", 0.5589, 0.3231, 0.868]]}, "definitions": "The barrier for holes is the channel's valence edge less the insulator's, and that for electrons is the insulator's conduction edge less the channel's. By our own rule, the glass's valence edge passes over one filled level for every 20 anions, which in oxides usually puts it 0.2 to 0.7 eV under the highest, and with nitrogen can put it further. Its conduction edge passes over up to as many empty levels that are spread over fewer than ten atoms.", "run_times": ["r²SCAN and HSE06 on the channel's crystal in our DFT code (4 atoms): 11 s on 16 vCPUs (Intel Xeon).", "melt, quench and vibrations of the glass with PET-MAD, 6 runs (95 atoms): 1,414 to 2,015 s each on 4 vCPUs (AMD EPYC).", "r²SCAN relaxation of the glass in our DFT code, 6 runs (95 atoms): 332 to 1,106 s each on 16 vCPUs (Intel Xeon).", "levels of the glass in our DFT code, once with HSE06 and twice with dielectric-dependent PBE0, 6 runs (95 atoms): 405 to 576 s each on 16 vCPUs (Intel Xeon).", "melt and quench of the insulator on the channel with PET-MAD, 10 runs (272 atoms): 841 to 1,545 s each on 16 vCPUs (AMD EPYC, Intel Xeon).", "r²SCAN relaxation of the stack in our DFT code, 10 runs (362 atoms): 567 to 1,617 s each on 16 vCPUs (Intel Xeon)."]}